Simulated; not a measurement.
{"formula": "PON", "space_group": "P1", "property": "relaxed structure and formation energy", "method": {"name": "r²SCAN", "program": "dft", "known_error": "On oxides and halides in our tests, it missed measured formation enthalpies by 0.07 eV per atom and volumes by 1% on average. Its competing phases and elements may have used any of our builds. Put on one zero, their energies agreed within 0.13 meV per atom in nine of ten, but about one magnetic run in fifty ended in another state."}, "notes": ["A learned potential took the relaxation's first steps, and DFT finished it. No distortion of lower symmetry was looked for, except any that an order of spins or orbitals brings, so the crystal may be unstable against one.", "The hull is built from a list of measured and predicted phases of these elements, in the same method. Most of those were relaxed by a learned potential and then loosely by DFT, which in a few left the potential's cell as it was.", "A label such as P1 counts that element's sites, in the structure's order.", "The formation energy is relative to black P (measured enthalpies usually start from red P or else from white P, which lies higher), O₂ molecules and N₂ molecules.", "The relaxed crystal is itself among the listed phases, one from the Materials Project.", "The gap in r²SCAN is typically 20 to 30% too narrow, by our tests."], "values": {"formation_energy_eV_per_atom": -1.267, "energy_above_hull_meV_per_atom": 17, "cohesive_energy_eV_per_atom": 4.94, "band_gap_eV": 5.74, "gap_is_direct": true, "least_direct_gap_eV": 5.74, "density_g_per_cm3": 2.71, "volume_Å3_per_atom": 12.47, "magnetic_order": "none", "dimensions_of_bonding": 3, "is_polar": true, "nearest_neighbours_Å": {"P–N": 1.54, "P–O": 1.56}, "neighbours": {"P1, P2, P4, P6, P7 and P8": "2 N at 1.54 to 1.58 Å and 2 O at 1.57 to 1.65 Å", "P3": "1 N at 1.54 Å and 3 O (1 at 1.56 and 2 at 1.57 Å)", "P5": "3 N (2 at 1.58 and 1 at 1.60 Å) and 1 O at 1.63 Å", "O1, O2, O3, O4, O5, O6, O7 and O8": "2 P at 1.56 to 1.65 Å (130 to 139° apart)", "N1, N2, N3, N4, N5, N6, N7 and N8": "2 P at 1.54 to 1.60 Å (125 to 137° apart)"}, "lowest_mixture_of_other_formulas": [{"formula": "P4ON6", "space_group": "Pnnm", "share_of_atoms": 0.611, "formation_energy_eV_per_atom": -0.661, "structure_is_from": "the Materials Project"}, {"formula": "P2O5", "space_group": "Pnma", "share_of_atoms": 0.389, "formation_energy_eV_per_atom": -2.118, "structure_is_from": "the Materials Project"}], "energy_above_that_mixture_meV_per_atom": -39}, "measured": ["Measured on PNO (alloy, I-42d): formation enthalpy -371.7 kJ/mol (298 K, high-temperature solution calorimetry in sodium molybdate melt)."], "structure": {"cell": {"a": 4.495, "b": 7.016, "c": 9.491, "alpha": 90.87, "beta": 90.08, "gamma": 90.71}, "sites": [["P", "1a", 0, 0, 0], ["P", "1a", 0.0004, 0.2319, 0.2518], ["P", "1a", 0.0097, 0.2292, 0.7524], ["P", "1a", 0.0294, 0.9936, 0.4983], ["P", "1a", 0.4968, 0.737, 0.5064], ["P", "1a", 0.5001, 0.7232, 0.9985], ["P", "1a", 0.5014, 0.5092, 0.2514], ["P", "1a", 0.5085, 0.5038, 0.7441], ["O", "1a", 0.2502, 0.3684, 0.1871], ["O", "1a", 0.2499, 0.863, 0.0583], ["O", "1a", 0.2562, 0.3567, 0.6831], ["O", "1a", 0.7488, 0.8628, 0.9348], ["O", "1a", 0.751, 0.3584, 0.8071], ["O", "1a", 0.7498, 0.3699, 0.3104], ["O", "1a", 0.7579, 0.8719, 0.4406], ["O", "1a", 0.8681, 0.1217, 0.6227], ["N", "1a", 0.1397, 0.11, 0.872], ["N", "1a", 0.1406, 0.1293, 0.38], ["N", "1a", 0.2649, 0.8761, 0.5781], ["N", "1a", 0.3602, 0.6068, 0.8724], ["N", "1a", 0.3623, 0.6219, 0.3759], ["N", "1a", 0.6435, 0.6173, 0.1238], ["N", "1a", 0.6573, 0.607, 0.6198], ["N", "1a", 0.8628, 0.1131, 0.1256]], "relaxed_in": "r²SCAN", "before_relaxation": {"source": "a calculated one from the Alexandria database", "space_group": "P1", "cell": {"a": 4.585, "b": 7.062, "c": 9.654, "alpha": 90.84, "beta": 90.06, "gamma": 90.74}, "sites": [["P", "1a", 0, 0, 0], ["P", "1a", 0.0003, 0.2309, 0.2519], ["P", "1a", 0.0082, 0.2288, 0.7525], ["P", "1a", 0.028, 0.9926, 0.498], ["P", "1a", 0.4947, 0.7365, 0.5066], ["P", "1a", 0.5, 0.7226, 0.999], ["P", "1a", 0.5012, 0.5088, 0.252], ["P", "1a", 0.5074, 0.504, 0.7446], ["O", "1a", 0.2505, 0.3677, 0.1901], ["O", "1a", 0.2502, 0.8631, 0.0554], ["O", "1a", 0.2547, 0.357, 0.6862], ["O", "1a", 0.7491, 0.8622, 0.9378], ["O", "1a", 0.75, 0.358, 0.8047], ["O", "1a", 0.75, 0.3692, 0.3076], ["O", "1a", 0.7559, 0.8715, 0.4435], ["O", "1a", 0.873, 0.1216, 0.6227], ["N", "1a", 0.1312, 0.1093, 0.8717], ["N", "1a", 0.1319, 0.1284, 0.38], ["N", "1a", 0.2626, 0.8751, 0.5749], ["N", "1a", 0.3677, 0.6062, 0.8733], ["N", "1a", 0.3696, 0.6204, 0.3767], ["N", "1a", 0.6348, 0.6176, 0.1247], ["N", "1a", 0.6486, 0.6073, 0.6204], ["N", "1a", 0.871, 0.1129, 0.1255]]}}, "notes_on_the_results": {"notes": ["Through its 1 to 3 O and 1 to 3 N, each P shares corners with 4 P (P–N/O–P 125 to 139°).", "The crystal lies 17 meV per atom above another structure of this formula, one from the Materials Project in space group I2_12_12_1. That structure has a formation energy of −1.284 eV per atom and 12.4 Å³ per atom, and is listed with 6 atoms in its primitive cell. On its own mesh of k-points, that structure's gap is 5.8 eV in r²SCAN.", "No moments survive from a start with parallel spins.", "The band gap is direct, at Γ."]}, "run_times": {"relaxation_and_ground_state": ["The learned potential PET-MAD, first guess at the structure, which DFT may not use (24 atoms): 20 s on 4 vCPUs (Intel Xeon).", "r²SCAN single point, 2 runs (24 atoms): 13 s (36 k-points, spin-polarised) and 18 s (140 k-points) on 16 vCPUs (AMD EPYC).", "r²SCAN relaxation (24 atoms, 36 k-points, 6 steps): 11 s on 16 vCPUs (AMD EPYC).", "r²SCAN single point with band energies, 2 runs (24 atoms, 36 k-points): 12 s (bands at 7 k-points) and 23 s (bands at 133 k-points) on 16 vCPUs (AMD EPYC).", "Together these used 22 vCPU-minutes."]}}